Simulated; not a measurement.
{"formula": "ZnTiWO6", "space_group": "P-31c", "property": "orbital make-up of the electronic states", "method": {"name": "r²SCAN, with Löwdin's projections of the states", "program": "our DFT code", "known_error": "In our tests on 61 crystals, our DFT code and VASP agreed within 0.05 eV on a centre and 1 point on a share nine times in ten, but another choice of orbitals often changes a share by 10 to 60% of itself, and typically moves a centre by 0.1 eV, or by 0.3 for an early metal's d and 0.7 for a metal's p."}, "notes": ["Our DFT code projects the states on free atoms' orbitals, made orthogonal by Löwdin's method, and our own script averages over energy, so counts and shares are approximate.", "A shell's centre is the mean energy of the middle 80% of its filled states, over all its element's atoms, and its marks are the means around their 10% and 90% points. Its count includes its share of the bonds, so a formally empty shell has one too.", "What a shell has below the lowest energy that is counted, as in the 2s bands of N, O and F, is left out, so its count can be short.", "In our tests against measurement (in arXiv:1505.05245 and arXiv:2007.11150), r²SCAN put the d states of Zn and Cd 1.6 to 3.2 eV too high.", "Energies are from the valence-band top, and states are counted down to −12 eV, or −17 for Zn 3d. A shell may have gaps between its marks, so its centre is a mean and needn't be a level. Weight in a distant band can pull a mark far out, and the centre too.", "The shares of the highest filled and the lowest empty state are means over any states that are degenerate with them. Those within 0.3 eV can differ, since a flatter band nearby can outweigh that state.", "The rest of the states lies in shells that aren't named, such as most elements' outer s, or in no orbital, as between the atoms. Most metals' empty p shells aren't projected on, so their neighbours' counts and shares take in part of that weight.", "These states are calculated without spin–orbit coupling, which would split W 5d.", "The remaining notes are on the crystal's structure and ground state.", "In a wide-gap oxide of Ti, V, Nb, Ta, Mo or W, the gap in r²SCAN is typically 0 to 15% below the measured edge of absorption, by our tests."], "structure": {"cell": {"a": 5.035, "c": 8.922}, "sites": [["Zn", "2b", 0, 0, 0], ["Ti", "2c", "1/3", "2/3", 0.25], ["W", "2d", "2/3", "1/3", 0.25], ["O", "12i", 0.0058, 0.3555, 0.6335]], "relaxed_in": "r²SCAN", "starting_structure": "a calculated one from the Alexandria database"}, "values": {"filled_shells": {"Zn 3d": {"electrons_per_atom": 9.9, "centre_eV": -4.06, "lower_mark_eV": -5.2, "upper_mark_eV": -2.3}, "Ti 3d": {"electrons_per_atom": 1.9, "centre_eV": -3.18, "lower_mark_eV": -5.2, "upper_mark_eV": -1.2}, "W 5d": {"electrons_per_atom": 3.0, "centre_eV": -4.33, "lower_mark_eV": -5.6, "upper_mark_eV": -2.1}, "O 2p": {"electrons_per_atom": 4.9, "centre_eV": -2.5, "lower_mark_eV": -5.2, "upper_mark_eV": -0.5}}, "shares_within_0.3_eV_of_the_valence_band_top_percent": {"O 2p": 93, "Zn 3d": 4, "Ti 3d": 1, "W 5d": 1, "the rest": 1}, "shares_within_0.3_eV_of_the_conduction_band_bottom_percent": {"Ti 3d": 36, "W 5d": 35, "O 2p": 21, "the rest": 8}, "shares_of_the_highest_filled_state_percent": {"O 2p": 94, "Zn 3d": 5, "the rest": 1}, "shares_of_the_lowest_empty_state_percent": {"W 5d": 36, "Ti 3d": 20, "O 2p": 20, "the rest": 23}}, "ground_state": {"method": "r²SCAN", "program": "our DFT code", "energy_above_hull_meV_per_atom": 85, "magnetic_order": "none"}, "run_times": {"this_property": ["Our DFT code, r²SCAN single point with density of states (18 atoms, 108 k-points, 1,183-point k-mesh for the density of states): 17 s on 16 vCPUs (AMD EPYC)."]}}